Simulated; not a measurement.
{"formula": "HoOCl", "space_group": "P4/nmm", "property": "phonon spectrum", "method": {"name": "harmonic phonons by finite displacements in r²SCAN", "program": "Our DFT code for the forces and phonopy 4.13 for the interpolation, with our own scripts for the force constants and sums", "known_error": "In our tests of r²SCAN on insulators without moments, the highest optical frequency at Γ, without any longitudinal shift, was typically 1.3% from the measured one (91 crystals) and the entropy at 298 K 1.2% (62), with nine in ten within about 6 and 4%, but one soft polar mode was 30% too low."}, "notes": ["The force constants are from frozen waves at 12 distinct wavevectors, on a superlattice that is at least 13 Å across.", "The LO–TO splitting is from Born charges and ε∞ found by perturbation theory in our DFT code with r²SCAN.", "The optical frequencies at Γ are without the shift of the longitudinal modes.", "The sums over the modes are given whether or not the crystal survives to each temperature, and leave out anharmonicity and thermal expansion.", "The sums also lack the part of the 4f electrons that are held in the core.", "An instability between the calculated wavevectors could be missed, as could a weak one to a uniform strain.", "The Debye temperature is that of a Debye spectrum with the same mean frequency, and can lie far from the usual one, which rests on the sound waves.", "The dispersion's lines are in the reciprocal axes of the conventional cell, and run from Γ up to the wave that doubles the primitive cell. A point with * is interpolated, which is least sure for the lowest branches, and can make a real mode imaginary. At ζ = 0 the longitudinal modes have their shift for that direction.", "Our tests of these vibrations against measurement had no crystal with a partly filled 4f shell in the core.", "The remaining notes are on the crystal's structure and ground state.", "A real form can lie above another if it is made at high pressure or temperature. DFT can also misrank two forms, as r²SCAN puts rutile above anatase, and hcp Co above bcc.", "Ho is calculated as trivalent, with its 4f electrons held in the core, so their moment and levels are left out. Its PAW file is pslibrary's, regenerated with an added f projector that was set by agreement with VASP.", "The gap in r²SCAN is usually too narrow, but the 4f levels that are left out, above all Pr's and Tb's, can really lie inside a wide gap, and make the real one narrower still."], "values": {"has_imaginary_modes": false, "highest_frequency_cm-1": 623, "optical_frequencies_at_gamma_cm-1": [97, 97, 117, 117, 152, 174, 197, 197, 237, 377, 377, 400, 520, 544, 544], "highest_longitudinal_frequency_at_gamma_cm-1": 587, "frequencies_at_zone_boundary_cm-1": {"Z": [36, 36, 53, 93, 93, 118, 118, 159, 196, 196, 228, 237, 377, 377, 400, 544, 544, 588], "M": [68, 68, 118, 118, 128, 128, 192, 192, 199, 199, 223, 223, 354, 354, 378, 378, 623, 623], "R": [80, 80, 101, 101, 117, 117, 152, 152, 194, 194, 226, 226, 423, 423, 473, 473, 544, 544], "X": [99, 99, 100, 100, 130, 130, 154, 154, 186, 186, 217, 217, 422, 422, 474, 474, 548, 548], "A": [107, 107, 109, 109, 128, 128, 193, 193, 198, 198, 212, 212, 353, 353, 379, 379, 617, 617]}, "dispersion_cm-1": {"(ζ, 0, 0)": {"ζ = 0": [0, 0, 0, 97, 117, 117, 144, 152, 174, 197, 197, 237, 377, 399, 520, 534, 544, 544], "ζ = 1/8*": [24, 34, 53, 102, 116, 130, 140, 150, 174, 194, 200, 236, 386, 399, 504, 535, 539, 551], "ζ = 1/4": [52, 63, 94, 113, 116, 131, 143, 156, 173, 185, 205, 232, 399, 409, 476, 525, 538, 556], "ζ = 3/8*": [78, 85, 108, 111, 126, 134, 137, 171, 178, 180, 210, 226, 405, 440, 447, 503, 543, 554], "ζ = 1/2": [99, 99, 100, 100, 130, 130, 154, 154, 186, 186, 217, 217, 422, 422, 474, 474, 548, 548]}, "(ζ, ζ, 0)": {"ζ = 0": [0, 0, 0, 97, 117, 117, 144, 152, 174, 197, 197, 237, 377, 399, 520, 534, 544, 544], "ζ = 1/8*": [35, 44, 73, 94, 125, 131, 146, 147, 175, 193, 201, 235, 373, 398, 494, 525, 550, 563], "ζ = 1/4": [72, 79, 91, 112, 126, 135, 150, 159, 186, 187, 210, 233, 359, 396, 448, 469, 583, 589], "ζ = 3/8*": [73, 81, 117, 117, 117, 129, 175, 183, 192, 197, 219, 229, 353, 386, 394, 401, 612, 613], "ζ = 1/2": [68, 68, 118, 118, 128, 128, 192, 192, 199, 199, 223, 223, 354, 354, 378, 378, 623, 623]}, "(0, 0, ζ)": {"ζ = 0": [0, 0, 0, 97, 97, 117, 117, 174, 197, 197, 224, 237, 377, 377, 399, 544, 544, 587], "ζ = 1/8*": [13, 13, 19, 96, 96, 117, 117, 172, 197, 197, 224, 237, 377, 377, 400, 544, 544, 588], "ζ = 1/4*": [25, 25, 36, 95, 95, 118, 118, 167, 196, 196, 226, 237, 377, 377, 400, 544, 544, 588], "ζ = 3/8*": [33, 33, 48, 94, 94, 118, 118, 161, 196, 196, 228, 237, 377, 377, 400, 544, 544, 588], "ζ = 1/2": [36, 36, 53, 93, 93, 118, 118, 159, 196, 196, 228, 237, 377, 377, 400, 544, 544, 588]}}, "density_of_states": {"bin_width_cm-1": 40, "percent_of_modes": [1, 5, 18, 14, 17, 11, 0, 0, 1, 8, 6, 4, 3, 4, 6, 2]}, "mean_frequency_cm-1": 254, "mean_frequency_by_element_cm-1": {"Ho": 132, "O": 461, "Cl": 169}, "debye_temperature_of_the_mean_frequency_K": 488, "widest_gap_cm-1": 116, "branch_groups": [{"branches": 12, "range_cm-1": [0, 237], "kinetic_energy_percent": {"Cl": 49, "Ho": 49}}, {"branches": 6, "range_cm-1": [353, 623], "kinetic_energy_percent": {"O": 96}}], "zero_point_energy_meV_per_atom": 47.3, "vibrational_free_energy_meV_per_atom": {"50 K": 47, "100 K": 44, "200 K": 29, "298 K": 5, "600 K": -109, "1000 K": -317}, "vibrational_entropy_J_per_K_mol_atoms": {"50 K": 2.7, "100 K": 8.8, "200 K": 19.5, "298 K": 27.6, "600 K": 43.5, "1000 K": 55.9}, "isochoric_heat_capacity_J_per_K_mol_atoms": {"50 K": 5.6, "100 K": 12.2, "200 K": 18.6, "298 K": 21.4, "600 K": 23.9, "1000 K": 24.6}, "isochoric_specific_heat_at_298_K_J_per_g_K": 0.296, "mean_on_site_force_constant_N_per_m": {"Ho": 216, "O": 211, "Cl": 67}, "rms_displacement_along_one_axis_at_298_K_Å": {"Ho": 0.076, "O": 0.081, "Cl": 0.111}, "rms_displacement_along_one_axis_at_0_K_Å": {"Ho": 0.031, "O": 0.052, "Cl": 0.057}, "rms_displacement_by_axis_at_298_K_Å": {"Ho": {"c": 0.088, "perpendicular to c": 0.07}, "O": {"c": 0.1, "perpendicular to c": 0.069}, "Cl": {"c": 0.103, "perpendicular to c": 0.115}}}, "structure": {"origin_choice": 2, "cell": {"a": 3.851, "c": 6.69}, "sites": [["Ho", "2c", 0.25, 0.25, 0.1661], ["O", "2a", 0.75, 0.25, 0], ["Cl", "2c", 0.25, 0.25, 0.6309]], "relaxed_in": "r²SCAN", "starting_structure": "a measured one from the Crystallography Open Database"}, "ground_state": {"method": "r²SCAN", "program": "our DFT code", "energy_above_hull_meV_per_atom": 24, "magnetic_order_without_4f_moments": "none"}, "notes_on_the_results": {"notes": ["The zone's boundary is listed only where a wave doubles the cell. The softest mode there has 92% of its kinetic energy on Ho, and moves the atoms mostly perpendicular to c. Ho moves furthest.", "The remaining notes are on the crystal's structure and ground state.", "The crystal lies 24 meV per atom above another structure of this formula, one built by analogy with a form of DyOCl, in space group R-3m."]}, "run_times": {"this_property": ["Our DFT code, r²SCAN single point, 20 runs: from 8 s (6 atoms, 128 k-points) to 20 s (12 atoms, 64 k-points) on 4 vCPUs (AMD EPYC), summing to 4.8 min.", "Our DFT code, r²SCAN single point, 18 runs (24 atoms, 32 k-points): 8 to 14 s each on 16 vCPUs, summing to 3.4 min.", "Our DFT code, r²SCAN DFPT permittivity and Born charges with their ground state (6 atoms, 100 k-points, 400-point k-mesh for the field's response in a reduced basis, 1,152-point k-mesh for the sum of the electric susceptibility): 51 s on 4 vCPUs (AMD EPYC).", "phonopy, phonon spectrum and thermal properties from given force constants (6 atoms): 2 s on 4 vCPUs (AMD EPYC).", "phonopy, phonon density of states from given force constants (6 atoms): 2 s on 4 vCPUs (AMD EPYC).", "phonopy, phonon dispersion from given force constants (6 atoms): 2 s on 4 vCPUs (AMD EPYC).", "Together these used 78 vCPU-minutes."]}}